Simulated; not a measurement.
{"formula": "ZrCuAl", "space_group": "Imma", "property": "relaxed structure and formation energy", "method": {"name": "r²SCAN", "program": "dft", "known_error": "On alloys and other crystals with few anions or none in our tests, it missed measured formation enthalpies by 0.05 eV per atom and volumes by 1.5% on average. Its competing phases and elements may have used any of our builds. Put on one zero, their energies agreed within 0.13 meV per atom in nine of ten, but about one magnetic run in fifty ended in another state."}, "notes": ["A learned potential took the relaxation's first steps, and DFT finished it. No distortion of lower symmetry was looked for, except any that an order of spins or orbitals brings, so the crystal may be unstable against one.", "The hull is built from a list of measured and predicted phases of these elements, in the same method. Most of those were relaxed by a learned potential and then loosely by DFT, which in a few left the potential's cell as it was.", "In our tests the cohesive energies of 22 transition metals missed by 0.4 eV per atom on average, and a compound carries its elements' errors in proportion.", "The states at the Fermi level are averaged over about 0.1 eV.", "The formation energy is relative to ω-Zr (lower in r²SCAN than its usual form), fcc Cu and fcc Al.", "The relaxed crystal is itself among the listed phases, one from the Materials Project.", "r²SCAN can give a metal moments that are too large, or that the real one lacks, and can choose the wrong order."], "values": {"formation_energy_eV_per_atom": -0.458, "energy_above_hull_meV_per_atom": 17, "cohesive_energy_eV_per_atom": 4.85, "band_gap_eV": 0.0, "states_at_fermi_level_per_eV_per_atom": 0.51, "unenhanced_sommerfeld_coefficient_mJ_per_K2_per_mol_of_atoms": 1.21, "density_g_per_cm3": 6.2, "volume_Å3_per_atom": 16.24, "magnetic_order": "ferromagnetic", "kind_of_order_is_decided_in_this_method": true, "net_moment_μB_per_formula_unit": 1.05, "dimensions_of_bonding": 3, "is_polar": false, "nearest_neighbours_Å": {"Cu–Al": 2.57, "Zr–Cu": 2.99}, "neighbours": {"Zr": "6 Cu (2 at 2.99 and 4 at 3.06 Å), 6 Al (2 at 3.00 and 4 at 3.03 Å) and 4 Zr (2 at 3.15 and 2 at 3.18 Å)", "Cu": "4 Al at 2.57 Å, 2 Cu at 2.58 Å and 6 Zr (2 at 2.99 and 4 at 3.06 Å) [icosahedron]", "Al": "4 Cu at 2.57 Å, 2 Al at 2.62 Å and 6 Zr (2 at 3.00 and 4 at 3.03 Å) [icosahedron]"}, "lowest_mixture_of_other_formulas": [{"formula": "Zr6Cu16Al7", "space_group": "Fm-3m", "share_of_atoms": 0.562, "formation_energy_eV_per_atom": -0.39, "structure_is_from": "the Materials Project"}, {"formula": "Zr4Al3", "space_group": "P6/mmm", "share_of_atoms": 0.298, "formation_energy_eV_per_atom": -0.512, "structure_is_from": "the Materials Project"}, {"formula": "Zr2CuAl3", "space_group": "R-3m", "share_of_atoms": 0.14, "formation_energy_eV_per_atom": -0.569, "structure_is_by_analogy": true}], "energy_above_that_mixture_meV_per_atom": -6}, "structure": {"cell": {"a": 5.16, "b": 5.242, "c": 7.204}, "sites": [["Zr", "4e", 0, 0.25, 0.6248], ["Cu", "4c", 0.25, 0.25, 0.25], ["Al", "4a", 0, 0, 0]], "relaxed_in": "r²SCAN", "before_relaxation": {"source": "a calculated one from the Materials Project", "space_group": "Imma", "cell": {"a": 5.16, "b": 5.243, "c": 7.199}, "sites": [["Zr", "4e", 0, 0.25, 0.625], ["Cu", "4c", 0.25, 0.25, 0.25], ["Al", "4a", 0, 0, 0]]}}, "notes_on_the_results": {"notes": ["The crystal lies 17 meV per atom above another structure of this formula, one from Alexandria in space group P-62m. That structure has a formation energy of −0.475 eV per atom and 16.5 Å³ per atom, and is listed with 9 atoms in its primitive cell. On its own mesh of k-points, that structure's gap is zero in r²SCAN."]}, "run_times": {"relaxation_and_ground_state": ["The learned potential PET-MAD, first guess at the structure, which DFT may not use (6 atoms): 14 s on 4 vCPUs (AMD EPYC).", "r²SCAN single point, 11 runs: from 5 s (6 atoms, 108 k-points, spin-polarised) to 3.7 min (12 atoms, 480 k-points, spin-polarised) on 4 vCPUs, summing to 11 min.", "r²SCAN single point, 2 runs (12 atoms, 256 k-points, spin-polarised, light settings): 19 to 30 s each on 16 vCPUs (AMD EPYC).", "r²SCAN single point (24 atoms, 128 k-points, spin-polarised, light settings): 4 s on one H100 GPU.", "r²SCAN relaxation, 2 runs (spin-polarised, 5 steps): 10 s (6 atoms, 384 k-points) and 37 s (12 atoms, 196 k-points) on 16 vCPUs (AMD EPYC).", "r²SCAN relaxation (12 atoms, 196 k-points, spin-polarised, 5 steps): 5 s on one H100 GPU.", "r²SCAN single point, 2 runs (spin-polarised, light settings): 74 s (12 atoms, 256 k-points) and 88 s (6 atoms, 8×8×8 k-mesh) on 4 vCPUs (Intel Xeon 6975P-C).", "r²SCAN single point with band energies (6 atoms, 10×10×10 k-mesh, bands at 371 k-points, spin-polarised): 50 s on 4 vCPUs (Intel Xeon 6975P-C).", "Together these used 84 vCPU-minutes and 9 s of an H100."]}}